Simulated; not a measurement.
{"subject": "Segregation of H as an interstitial to the coincidence interface of RuAl(110) with Ta-terminated WC-type TaN(0001)", "series": ["Guests as interstitials at the coincidence interface of RuAl(110) with Ta-terminated WC-type TaN(0001), in which the guest changes", "H as an interstitial at the interfaces of RuAl (CsCl type), in which the other material or the faces that meet changes"], "method": "Plane-wave PAW r²SCAN, at a cutoff of 510 eV, with no spin–orbit coupling, zero-point energy or entropy. The periodic cell has 284 sites and one guest for every 1.51 nm² of the interface, 10.3 Å from its images. Its size is fixed, and its second interface, whose atoms are held, is 13.0 Å away across the RuAl. The learned potential PET-MAD proposed forms at the interface from 66 starts. r²SCAN relaxed 14 of those forms, mostly the likeliest to be lowest. The perfect crystal, in a cell of 128 sites, was searched likewise. Throughout, the perfect crystal included, the guest is an added atom. It may prefer another sort of site, which isn't compared here. A guest beside a vacancy wasn't tried, and a large one may lie lower there. Nor was it tried on the sites of the TaN or inside that, where it may lie lower. Relaxations ran to 0.015 eV/Å, looser than the program's default, on 3 k-points with a Gaussian smearing of 0.25 eV. Each energy is a single point on 18 k-points, at a smearing of 0.15 eV, with a search for lower electronic states, extrapolated to no smearing. In those the program solves a few k-points and interpolates to the rest, which isn't its default, and the search's trials take a coarser mesh. The other cells' meshes are about as dense. The other methods are such single points on r²SCAN's lowest structures, scaled to their own volume of RuAl: PBEsol (480 eV, lengths × 0.9975) and RPBE (480 eV, lengths × 1.0131). Neighbours are an element's atoms up to 1.25 times as far as its nearest. A segregation energy is a form's energy less that of the guest's lowest form in the perfect crystal, so a negative one means that the interface binds it. Whether the guest would dissolve or precipitate isn't tested.", "known_errors": "In our tests on 6 cases at interfaces, twice the area moved the lowest segregation energy by 0.04 eV on average (8% of the mean size, and at most 0.11 eV), and the change in the work of separation by 0.07 eV on average (8% of the mean size, and at most 0.18 eV). Harder searches on other potentials found a form over 0.05 eV lower, in the bulk or at the interface, in none of 20 random cases, and on the faces in 4 of 20. None of those tests had a compound wire or SiO2. An added guest in a conducting compound has many forms. ", "lab_check": "Too few measurements could be compared to pass or fail our segregation energies at interfaces. Against the only one, a loosely measured enthalpy at Al's interface with Al₂O₃, r²SCAN bound the guest too weakly, by 57% of the measured size.", "clean_interface": {"method": "r²SCAN", "surface_cells_of_wire_and_partner": [6, 10], "angle_between_their_shortest_lattice_vectors_deg": 24.7, "wire_strain_percent": 0, "partner_principal_strains_percent": [1.6, -0.5], "wire_thickness_A": 13.0, "partner_thickness_A": 11.1, "wire_atoms_in_a_full_layer": 24, "wire_atoms_added_at_the_interface": 0, "wires_outer_layers": [{"atoms": 24, "spacing_from_the_partners_first_layer_A": 2.37}], "pairs_across_the_interface": {"Al-N": {"shortest_A": 3.94}, "Al-Ta": {"shortest_A": 2.65, "within_3.49_A": {"pairs_per_nm2": 17.2, "mean_A": 2.93}}, "Ru-N": {"shortest_A": 3.7}, "Ru-Ta": {"shortest_A": 2.45, "within_3.79_A": {"pairs_per_nm2": 31.8, "mean_A": 3.04}}}, "work_of_separation_J_m2": 5.07, "work_of_parting_one_layer_within_the_wire_J_m2": 4.23, "found_by": "learned potentials' searches over translations and the number of the wire's formula units, with the lowest forms relaxed in r²SCAN. The orientation and termination were chosen, and the interface was kept sharp."}, "in_the_perfect_crystal": [{"form": "interstitial", "r²SCAN": {"nearest_site_of_the_clean_cell_A": 1.62, "guest_to_neighbours_A": {"Ru": [1.67, 1.67], "Al": [1.84, 1.84]}, "guest_Voronoi_volume_A3": 7.5, "largest_move_of_the_host_A": 0.12, "guest_Bader_charge_e": -0.55}}], "at_the_interface": [{"form": "interstitial, 0.3 Å from the plane, towards the TaN", "such_places_per_nm2": 1.32, "r²SCAN": {"nearest_site_of_the_clean_cell_A": 1.79, "guest_to_neighbours_A": {"Ru": [1.86], "Ta": [1.94, 1.95, 1.97], "Al": [2.53, 3.11]}, "guest_Voronoi_volume_A3": 9.4, "largest_move_of_the_host_A": 0.08, "guest_Bader_charge_e": -0.6, "segregation_energy_eV": -0.42}}, {"form": "interstitial, 0.6 Å from the plane, towards the TaN", "such_places_per_nm2": 1.32, "r²SCAN": {"nearest_site_of_the_clean_cell_A": 1.83, "guest_to_neighbours_A": {"Ta": [1.89, 1.9, 1.9], "Al": [2.35, 2.54], "Ru": [2.56, 2.8]}, "guest_Voronoi_volume_A3": 9.7, "largest_move_of_the_host_A": 0.07, "guest_Bader_charge_e": -0.66, "segregation_energy_eV": -0.42}}, {"form": "interstitial, 0.6 Å from the plane, towards the TaN", "such_places_per_nm2": 1.32, "r²SCAN": {"nearest_site_of_the_clean_cell_A": 1.79, "guest_to_neighbours_A": {"Ta": [1.87, 1.88, 1.88], "Al": [2.13]}, "guest_Voronoi_volume_A3": 9.5, "largest_move_of_the_host_A": 0.08, "guest_Bader_charge_e": -0.71, "segregation_energy_eV": -0.4}}, {"form": "interstitial, 0.2 Å from the plane, towards the TaN", "such_places_per_nm2": 1.32, "r²SCAN": {"nearest_site_of_the_clean_cell_A": 1.74, "guest_to_neighbours_A": {"Ru": [1.84], "Ta": [1.94, 2.0, 2.01], "Al": [2.25]}, "guest_Voronoi_volume_A3": 9.3, "largest_move_of_the_host_A": 0.1, "guest_Bader_charge_e": -0.61, "segregation_energy_eV": -0.4}}, {"form": "interstitial, 0.5 Å from the plane, towards the TaN", "such_places_per_nm2": 1.32, "r²SCAN": {"nearest_site_of_the_clean_cell_A": 1.83, "guest_to_neighbours_A": {"Ta": [1.88, 1.9, 1.91], "Al": [2.04], "Ru": [2.41, 2.67]}, "guest_Voronoi_volume_A3": 9.4, "largest_move_of_the_host_A": 0.09, "guest_Bader_charge_e": -0.77, "segregation_energy_eV": -0.26}}, {"form": "interstitial, 0.3 Å from the plane, towards the TaN", "such_places_per_nm2": 1.32, "r²SCAN": {"nearest_site_of_the_clean_cell_A": 1.74, "guest_to_neighbours_A": {"Ru": [1.83], "Ta": [1.93, 1.94, 1.94], "Al": [2.35, 2.71]}, "guest_Voronoi_volume_A3": 9.2, "largest_move_of_the_host_A": 0.09, "guest_Bader_charge_e": -0.64, "segregation_energy_eV": -0.25}}], "lowest_form": {"segregation_energy_eV": {"r²SCAN": -0.42, "PBEsol": -0.46, "RPBE": -0.41}, "agreement": "The methods agree on the sign. In r²SCAN, PBEsol and RPBE the interface binds the guest. They span 0.05 eV, or 11% of the largest."}, "cohesion": {"method": "The cell is parted between its two materials by 13 Å of vacuum, with a dipole correction, and relaxed. The change in the work of separation is the guest's energy on the faces less that in its lowest form at the interface (Rice and Wang's measure), so a positive one strengthens it and a negative one embrittles it. This is ideal brittle parting, with no plasticity, and it matters only as far as the guest gathers there. r²SCAN relaxed 4 of the potential's forms on the faces. The two materials stay joined at the cell's second interface.", "lab_check": "This sort missed its lab check, of the sign of a guest's effect on adhesion. With the guest in the lowest form that counted on either face, r²SCAN (in some cases r²SCAN+rVV10) had the right sign in 12 of 13 cases where it lowers a measured adhesion, and in 6 of 11 where it raises one (3 of 11 before we found values on oxides' faces unsound, and stopped counting them). With the guest kept on the wire's face those were 9 of 13 and 9 of 11. Most of the measurements are loose, and a bare face can be far more reactive than a real one.", "doubts": ["Some of these results are doubtful; see the notes after them."], "with_the_guest_on_the_face_of_the_wire": {"form": "added, 0.9 Å beyond the outermost plane of the face of RuAl", "r²SCAN": {"guest_to_neighbours_A": {"Ru": [1.8, 1.8], "Al": [2.01]}, "largest_move_of_the_host_A": 0.07, "guest_Bader_charge_e": -0.42, "change_in_work_function_eV": -0.01, "segregation_energy_eV": -1.12}, "change_in_work_of_separation_eV_per_guest": {"r²SCAN": -0.7, "PBEsol": -0.64, "RPBE": -0.65}, "at_this_coverage": {"r²SCAN": {"J_m2": -0.07, "percent_of_the_clean_work": -1.5}}, "agreement": "The methods agree on the sign. In r²SCAN, PBEsol and RPBE it lowers the work of this parting, which isn't the easiest. They span 0.06 eV, or 9% of the largest."}, "with_the_guest_on_the_face_of_the_other_material": {"form": "added, 1.0 Å beyond the outermost plane of the face of TaN", "r²SCAN": {"guest_to_neighbours_A": {"Ta": [1.99, 1.99, 1.99]}, "largest_move_of_the_host_A": 0.02, "guest_Bader_charge_e": -0.68, "change_in_work_function_eV": 0.0, "segregation_energy_eV": -1.82}, "change_in_work_of_separation_eV_per_guest": {"r²SCAN": -1.4, "PBEsol": -1.24, "RPBE": -1.3}, "at_this_coverage": {"r²SCAN": {"J_m2": -0.15, "percent_of_the_clean_work": -2.9}}, "agreement": "The methods agree on the sign. In r²SCAN, PBEsol and RPBE it lowers the work of separation of the interface. They span 0.16 eV, or 11% of the largest."}, "notes_on_the_results": {"doubts": ["In r²SCAN, on the faces, the program questioned a state or an energy (lower_energy_magnetic_state).", "In r²SCAN, on the faces, the cell without the guest is magnetic, which may be an artefact.", "The clean RuAl parts more easily within itself, so this isn't where the joint would break, and its own atoms may also gain by staying on the other face."]}}, "structure": {"about": "The lowest form at the interface, relaxed in r²SCAN, in Å, from the guest outwards. The interface is normal to z.", "cell": [[5.965, 8.436, 0.0], [-11.931, 8.436, 0.0], [0.605, -0.431, 24.019]], "atoms": "H 0.00 0.00 0.00; Ru -1.00 0.51 -1.49; Ta 0.81 -1.56 0.82; Ta -1.74 0.13 0.88; Ta 1.06 1.40 0.89; Ru 1.88 0.41 -1.36; Al 0.35 -1.71 -1.83; N -0.92 -1.39 2.31; N -0.64 1.54 2.34; N 1.78 -0.11 2.31; Al 0.42 2.65 -1.58; Al -2.57 -1.58 -1.59; Ta -1.31 3.08 0.86; Ta -1.96 -2.87 0.87; Ta 3.49 -0.22 0.84; Al 0.36 0.40 -3.69; Al -2.68 2.53 -1.60; Al 3.29 -1.72 -1.60; N -3.33 0.31 2.34; Ta -1.61 0.16 3.76; Ta 0.79 -1.51 3.72; N 1.50 -3.06 2.29; Ta 1.08 1.43 3.75; Ru -1.10 -3.80 -1.35; N 2.06 2.82 2.31; Ru -1.20 -1.69 -3.68; Ru -4.11 0.38 -1.30; Ru 1.78 -3.81 -1.36; Ru 1.84 -1.73 -3.72; Al -2.68 0.43 -3.59; Ta -4.00 1.93 0.87; Ta -4.30 -1.14 0.86; Al 3.32 2.53 -1.81; Ta 0.50 -4.45 0.84; Ru -1.17 2.52 -3.62; Ta 1.28 4.35 0.87; Ta 3.25 -3.20 0.84; Ta 3.77 2.69 0.81; Ru 1.79 2.53 -3.67; Ru -1.13 4.60 -1.30; Al 3.30 0.42 -3.66; Ru 4.76 0.42 -1.36; N -2.97 3.29 2.35; Ta -1.90 -2.79 3.75; N -1.21 -4.33 2.31; Ta -1.30 3.12 3.76; N -3.62 -2.68 2.34; N 4.20 -1.77 2.30; Ta 3.48 -0.23 3.73; N -0.35 4.53 2.34; N 4.48 1.16 2.30; Al 0.31 -3.80 -3.66; Ru 2.03 4.72 -1.43; N -0.90 -1.38 5.19; N -0.61 1.57 5.20; N 1.79 -0.10 5.18; Ru -4.16 -1.70 -3.62; Ta -3.97 1.87 3.76; Ta -4.28 -1.10 3.76; Ta 0.50 -4.45 3.73; Ta 3.20 -3.17 3.72; Ru -1.20 0.41 -5.73; Al 0.31 4.65 -3.58; Al -2.62 -3.81 -3.68; Ta 1.37 4.38 3.76; Ta 3.77 2.70 3.72; Al 0.30 -1.71 -5.79; Ru 1.81 0.40 -5.76; Ru -4.21 2.49 -3.60; Al -5.65 -1.70 -1.60; Ta -3.59 4.88 0.87; N -3.29 0.31 5.20; Al 0.30 -5.94 -1.60; N 1.49 -3.04 5.17; Ru 4.64 -3.92 -1.35; Ru 4.71 -1.74 -3.72; Al 3.26 -3.88 -3.67; Ta 5.92 -1.88 0.81; N 2.08 2.84 5.19; Ta -1.01 6.14 0.87; Al 0.30 2.51 -5.78; Ta 6.23 1.02 0.84; Al -2.70 4.57 -3.60; Al -5.79 2.31 -1.55; N -5.64 2.05 2.37; N -5.95 -0.93 2.35; Ru -4.46 4.50 -1.41; N 1.21 -5.99 2.30; N 3.92 -4.70 2.31; Ru 4.82 2.49 -3.71; Al -2.69 -1.71 -5.78; Ta -6.57 0.66 0.87; Al 6.18 -1.77 -1.83; Al -5.68 0.35 -3.59; Al -2.69 2.51 -5.74; Ta 2.94 -6.11 0.81; N -2.98 3.27 5.20; Ta 0.80 -1.50 6.62; Ta -1.60 0.16 6.66; N -1.19 -4.32 5.18; N -3.59 -2.65 5.20; Ta 1.09 1.44 6.64; N 4.19 -1.76 5.16; N -0.30 4.52 5.20; Al 3.28 -1.73 -5.86; N 4.48 1.18 5.17; Ru -1.18 -3.82 -5.76; Al 3.20 -5.99 -1.83; Ru -4.18 0.40 -5.72; Al 3.28 2.51 -5.79; Ta -3.66 4.84 3.75; Ru 1.79 -3.84 -5.78; N -2.65 6.27 2.37; Ta 5.89 -1.90 3.71; Ta -0.99 6.09 3.76; Ru 1.72 -5.95 -3.72; Al 6.25 0.34 -3.67; Al -2.81 6.52 -1.56; Ta -6.26 3.63 0.88; Ta 6.18 1.05 3.72; N 6.90 -0.48 2.31; Ta -1.89 -2.78 6.63; Ru -1.19 4.62 -5.72; Ta -1.31 3.12 6.64; Ta 3.49 -0.22 6.63; Ru 4.77 0.37 -5.78; Ru 1.78 4.62 -5.72; Ru -7.44 0.28 -1.41; N -5.32 5.00 2.31; Ta -6.65 0.62 3.75; Ru -1.23 6.71 -3.60; Ta 2.90 -6.12 3.71; Ru 7.62 0.30 -1.35; Al 0.29 0.40 -7.81; N -5.66 2.02 5.19; Ta -3.99 1.85 6.64; N -5.97 -0.95 5.20; Ta -4.29 -1.10 6.64; Ta 3.20 -3.16 6.60; Ta 0.51 -4.44 6.63; N 1.21 -5.98 5.16; N 3.89 -4.72 5.16; Ta 1.38 4.38 6.66; Ta 3.78 2.72 6.62; Ru -1.19 -1.72 -7.88; Al -5.74 4.58 -3.70; N -0.89 -1.38 8.07; N -0.61 1.57 8.07; N 1.81 -0.09 8.05; Al -5.68 -1.71 -5.74; Ru 1.77 -1.74 -7.91; Al -2.68 0.40 -7.83; Ta 5.59 -4.85 3.75; Ru -1.19 2.52 -7.86; Al 0.29 -5.95 -5.85; Ru -7.17 2.44 -3.67; Ru 4.76 -3.85 -5.79; Ru 1.79 2.50 -7.88; Ru -4.19 4.59 -5.76; Al -5.67 2.48 -5.80; Al 3.28 0.37 -7.88; N -2.68 6.24 5.19; Ta -3.27 7.85 0.88; N 6.87 -0.50 5.16; N -8.30 0.78 2.32; Ru -4.19 6.66 -3.67; Al 6.26 -1.74 -5.82; N 1.53 -3.02 8.04; N -3.31 0.29 8.08; Al 0.29 -3.85 -7.88; N 2.09 2.84 8.07; Al 3.27 -5.96 -5.81; Ta -3.68 4.82 6.63; Ta 5.88 -1.90 6.60; N 6.57 -3.45 5.17; Ta -1.01 6.07 6.64; Ru -4.18 -1.70 -7.86; Al 0.30 4.62 -7.83; Al -2.70 -3.82 -7.80; Ta 6.18 1.05 6.60; N -3.03 3.23 8.05; Ru -7.17 0.38 -5.75; N -1.18 -4.31 8.05; N -3.60 -2.65 8.07; N 4.23 -1.75 8.03; N -0.33 4.51 8.08; Al -2.69 6.70 -5.79; Ru -4.17 2.51 -7.89; N 4.51 1.20 8.04; Ta 8.57 -0.64 3.75; Al 3.28 -3.85 -7.90; Ta -6.66 0.60 6.63; Ru 4.78 -1.74 -7.93; Ta 2.90 -6.12 6.60; Al -8.73 0.36 -3.70; Al -2.69 4.62 -7.84; Ru 4.75 2.48 -7.91; Ta 0.86 -1.51 9.51; Ru 7.74 0.37 -5.79; Al -5.67 0.40 -7.84; Ta 1.10 1.46 9.53; Ta -1.60 0.15 9.57; N 3.59 -7.67 5.17; Ta 5.58 -4.86 6.61; Ru -1.15 0.40 -9.93; N 3.91 -4.69 7.99; N -5.71 2.01 8.04; Ta -1.37 3.03 9.51; Ru 1.79 -5.96 -7.93; Al 6.26 0.37 -7.89; N 1.24 -5.97 8.03; N -6.01 -0.99 8.05; Ta -1.88 -2.76 9.53; Ru 1.72 0.38 -9.95; Al 0.27 -1.76 -10.01; Ta 3.53 -0.20 9.54; Al 0.31 2.54 -9.99; Ru -1.19 6.73 -7.89; Al -2.68 -1.68 -9.99; Ta 3.28 -3.12 9.47; Ta -4.09 1.81 9.52; Ta 0.55 -4.42 9.54; Ta -4.35 -1.19 9.51; N -2.73 6.22 8.04; N 6.89 -0.47 7.99; Al -2.62 2.52 -9.95; Ta 1.38 4.37 9.57; Ta 3.84 2.70 9.51; Al 3.21 -1.75 -9.98; Ru -1.26 -3.84 -9.95; Al -5.67 4.60 -7.91; Ru -4.17 0.43 -9.96; Al 3.25 2.46 -10.01; Ta 8.56 -0.64 6.61; Ru 1.78 -3.88 -10.01; N 6.57 -3.45 8.02; Ru -7.16 2.49 -7.93; Ru -1.19 4.65 -9.96; Ru 4.77 0.34 -10.01; Ru 1.84 4.61 -9.93; Ru -4.18 6.71 -7.93; Ta -3.70 4.78 9.51; Ta -1.11 6.03 9.52; Ta 5.95 -1.85 9.49; Ta 6.27 1.10 9.47; Al -5.61 -1.70 -9.95; Al 0.23 -5.97 -9.98; Ta -6.68 0.56 9.51; Ta 2.97 -6.07 9.49; N 3.59 -7.67 8.02; Al -8.65 0.38 -7.91; Ru 4.75 -3.85 -10.06; Ru -4.15 4.63 -10.02; Al -5.64 2.54 -10.05; Ru -0.50 2.10 11.73; Ru -0.61 -2.12 11.72; Al 6.25 -1.76 -10.07; Al 0.90 -0.04 11.96; Ta 5.55 -4.82 9.50; Al -2.65 0.43 -11.83; Ru 2.26 -2.23 11.71; Ru 2.38 2.10 11.72; Al 3.27 -5.98 -10.07; Al 3.20 0.34 -11.84; Ru -7.13 0.41 -10.02; Al -2.66 6.76 -10.05; Ru -3.48 -2.12 11.73; Al 0.21 -3.88 -11.84; Ru -3.32 2.19 11.81; Ru 7.73 0.37 -10.06; Al 0.34 4.65 -11.83; Ta 8.53 -0.60 9.50; Al -2.08 -4.26 11.96; Al -1.95 4.33 11.96; Al -4.93 0.11 11.96; Ru 5.25 1.98 11.71; Ru 5.10 -2.27 11.76; Al 3.76 -4.45 11.91; Ru -0.34 6.40 11.81; Ru -6.49 2.06 11.67; Ru 2.12 -6.48 11.76; Al -5.04 4.19 11.97; Al 6.75 -0.23 11.91; Ru -3.50 6.28 11.67; Al -8.02 -0.03 11.97"}, "run_times": ["relaxations with the learned potential PET-MAD, which propose the guest's sites, 3 runs (128 to 284 atoms): 80 to 464 s each on 16 vCPUs (AMD EPYC).", "r²SCAN relaxation, 3 runs (128 to 129 atoms): 104 to 154 s each on 8 vCPUs (AMD EPYC).", "r²SCAN single point, with a search for lower electronic states, in the DFT code, 13 runs (128 to 285 atoms): 37 to 1,279 s each on one H200.", "r²SCAN single point, with a search for lower electronic states, in the DFT code (129 atoms): 34 s on one H100.", "PBEsol stresses of the perfect crystal, for its lattice, in the DFT code (2 atoms): 5 s on 16 vCPUs (AMD EPYC).", "PBEsol single point, with a search for lower electronic states, in the DFT code, 8 runs (128 to 285 atoms): 20 to 65 s each on one H200.", "RPBE stresses of the perfect crystal, for its lattice, in the DFT code (2 atoms): 5 s on 16 vCPUs (AMD EPYC).", "RPBE single point, with a search for lower electronic states, in the DFT code, 2 runs (128 to 129 atoms): 24 s each on one H100.", "r²SCAN relaxation, 13 runs (284 to 285 atoms): 19 to 44 s each on one H200.", "r²SCAN relaxation, 9 runs (285 atoms): 774 to 1,389 s each on 16 vCPUs (AMD EPYC, Intel Xeon).", "RPBE single point, with a search for lower electronic states, in the DFT code, 6 runs (284 to 285 atoms): 48 to 103 s each on one H200."]}